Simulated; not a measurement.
{"formula": "CsCd(NO2)3", "space_group": "R3", "property": "Seebeck coefficient against doping and temperature", "of": {"carriers": "electrons"}, "method": {"name": "Boltzmann equation at a constant relaxation time, on r²SCAN's bands with spin–orbit coupling", "program": "The DFT code and BoltzTraP2 26.3.1", "known_error": "In our only tests with gaps over 1 eV in r²SCAN, on three oxides and TiCoSb, whose gaps reach 2.2 eV, it fell short of all 14 measured coefficients, typically by a third."}, "notes": ["BoltzTraP2 interpolated the bands from 208 k-points that symmetry leaves distinct, and misses further points near the edges by about 1 meV.", "Each mass is that of one parabolic band with as many electrons and the same conductivity or Seebeck coefficient.", "The values without an axis are for grains of all orientations side by side.", "While one sign of carrier conducts, the coefficient depends on how the relaxation time changes with energy, and not on its length. The second set of values has scattering in proportion to the density of states, which in doped crystals missed measurements by more, nearly always falling short, and sometimes had the wrong sign.", "Doping only moves the Fermi level in the static crystal's bands, which is crude at 10²¹ per cm³. Phonon drag and polarons are left out, and whether the crystal can be so doped or so heated isn't calculated.", "The remaining notes are on the crystal's structure and ground state.", "The gap in r²SCAN is typically 20 to 30% too narrow, by our tests."], "caution": "Some of these results are doubtful; see the notes after them.", "structure": {"cell": {"a": 7.731, "c": 9.396}, "sites": [["Cs", "3a", 0, 0, 0], ["Cd", "3a", 0, 0, 0.4632], ["N", "9b", 0.1776, 0.3869, 0.3056], ["O", "9b", 0.0098, 0.2348, 0.2854], ["O", "9b", 0.1042, 0.7253, 0.4077]], "relaxed_in": "r²SCAN", "starting_structure": "a measured one from the Crystallography Open Database"}, "values": {"net_doping_per_cm3": [1e+18, 1e+19, 1e+20, 1e+21], "seebeck_coefficient_microvolt_per_K": {"300 K": [-855, -656, -458, -259], "600 K": [-890, -691, -493, -293], "900 K": [-900, -702, -503, -303]}, "seebeck_coefficient_with_scattering_by_density_of_states_microvolt_per_K": {"300 K": [-862, -663, -465, -268], "600 K": [-895, -697, -498, -299], "900 K": [-909, -710, -512, -312]}, "seebeck_coefficient_by_axis_microvolt_per_K": {"a": {"300 K": [-850, -652, -453, -254], "600 K": [-881, -682, -484, -284], "900 K": [-892, -693, -495, -295]}, "c": {"300 K": [-866, -668, -470, -273], "600 K": [-908, -710, -512, -312], "900 K": [-916, -717, -519, -319]}}, "conductivity_over_relaxation_time_1e18_per_ohm_m_s": {"300 K": [0.0013, 0.013, 0.13, 1.3], "600 K": [0.00092, 0.0092, 0.092, 0.9], "900 K": [0.00069, 0.0069, 0.069, 0.67]}, "conductivity_over_relaxation_time_by_axis_1e18_per_ohm_m_s": {"a": {"300 K": [0.0015, 0.015, 0.14, 1.4], "600 K": [0.00094, 0.0094, 0.094, 0.91], "900 K": [0.00067, 0.0067, 0.067, 0.65]}, "c": {"300 K": [0.0011, 0.011, 0.11, 1.1], "600 K": [0.00089, 0.0089, 0.089, 0.88], "900 K": [0.00072, 0.0072, 0.072, 0.71]}}, "fermi_level_above_the_conduction_band_bottom_eV": {"300 K": [-0.21, -0.16, -0.1, -0.03], "600 K": [-0.46, -0.35, -0.23, -0.1], "900 K": [-0.73, -0.55, -0.37, -0.19]}, "conductivity_mass_in_electron_masses": {"300 K": [21, 21, 21, 22], "600 K": [30, 30, 31, 31], "900 K": [41, 41, 41, 42]}, "seebeck_mass_in_electron_masses": {"300 K": [16, 16, 16, 16], "600 K": [11, 11, 11, 10], "900 K": [7.8, 7.8, 7.7, 7.5]}, "highest_power_factor_over_relaxation_time_1e10_W_per_m_K2_s": {"300 K": 8.7, "600 K": 7.7, "900 K": 6.2}, "doping_at_that_power_factor_per_cm3": {"300 K": 1e+21, "600 K": 1e+21, "900 K": 1e+21}, "seebeck_coefficient_at_that_power_factor_microvolt_per_K": {"300 K": -259, "600 K": -293, "900 K": -303}, "gap_of_these_bands_eV": 2.8}, "ground_state": {"method": "r²SCAN", "program": "dft", "energy_above_hull_meV_per_atom": 101, "magnetic_order": "none"}, "notes_on_the_results": {"notes": ["The electrons are so heavy that they may hop rather than move in bands, which the calculation assumes.", "The bands have a gap of 2.80 eV, against a gap of 2.81 eV without spin–orbit coupling.", "Within 0.3 eV of their bottom, the conduction bands have minima at the zone-boundary point k = (0.5, 0.5, 0) (3 valleys), at the zone-boundary point k = (0.5, 0.5, 0) (3 valleys, 0.05 eV higher) and at a point near k = (0, 0, 0.75) (2 valleys, 0.12 eV higher). Here k is in the reciprocal axes of the conventional cell. Valleys with a barrier of under 15 meV between them count as one.", "The highest power factor is sought among the dopings of 10¹⁷ to 10²¹ per cm³ that give the coefficient the carriers' own sign, and leave the Fermi level within 0.5 eV of the gap. At 300, 600 and 900 K it is still rising at one of those limits.", "The remaining notes are on the crystal's structure and ground state.", "Learned potentials relaxed some other structures of this formula and put them higher, and DFT didn't calculate them, so one may still be lower."]}, "run_times": {"this_property": ["r²SCAN+SOC single point with band energies, 3 runs (11 atoms, 54 k-points): from 6 s (bands at 26 k-points) to 20 s (bands at 176 k-points) on 16 vCPUs (AMD EPYC), summing to 33 s.", "BoltzTraP2, band interpolation and Boltzmann transport (11 atoms, 12 bands, 208 irreducible k-points): 6 s on 4 vCPUs (Intel Xeon).", "BoltzTraP2, band interpolation and search for valleys (11 atoms, 12 bands, 208 irreducible k-points): 3 s on 4 vCPUs (Intel Xeon).", "Together these used 9.4 vCPU-minutes."]}}